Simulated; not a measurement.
{"formula": "La3Ag2", "space_group": "I4/mmm", "property": "Bader charges", "method": {"name": "r²SCAN, with Bader's analysis of the density", "program": "our DFT code", "known_error": "In our tests on over 100 crystals, our DFT code's and VASP's mean charges of an element differed by 0.01 e in the median, and by about 0.3 e at most, in perchlorates, where our DFT code's match a calculation with all the electrons."}, "notes": ["Sites are numbered by element in the order of the structure's list, and are given only where an element's atoms differ by 0.05 e or more.", "A Bader charge is not an oxidation state: in a salt it's usually smaller, and in an alloy it also counts how the atoms share the space.", "Our own script averages the atoms' charges, and gives any maximum of the density on a bond between two like atoms of a non-metal or metalloid to those atoms.", "Electrons between the atoms, as in an electride, count as an atom's unless the density has a maximum there.", "The remaining notes are on the crystal's structure and ground state.", "r²SCAN can give a metal moments that are too large, or that the real one lacks, and can choose the wrong order."], "structure": {"cell": {"a": 3.835, "c": 20.441}, "sites": [["La", "2a", 0, 0, 0], ["La", "4e", 0, 0, 0.1836], ["Ag", "4e", 0, 0, 0.4058]], "relaxed_in": "r²SCAN", "starting_structure": "a calculated one from the Alexandria database"}, "values": {"mean_charges_e": {"La": 0.93, "Ag": -1.39}, "charges_of_unlike_sites_e": {"La1": 1.33, "La2": 0.73}, "mean_basin_volumes_Å3": {"La": 29.0, "Ag": 31.5}}, "ground_state": {"method": "r²SCAN", "program": "our DFT code", "energy_above_hull_meV_per_atom": 7, "magnetic_order": "antiferromagnetic"}, "run_times": {"this_property": ["Our DFT code, r²SCAN single point with Bader charges, 2 runs (10 atoms, 392 k-points, spin-polarised): 41 to 47 s each on 16 vCPUs (AMD EPYC)."]}}